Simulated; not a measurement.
{"formula": "CaTaNbO6", "space_group": "P-31c", "property": "infrared spectrum", "method": {"name": "r²SCAN, from the harmonic vibrations at Γ and the Born charges", "program": "dft", "known_error": "In our tests of r²SCAN on 200 measured infrared and Raman lines of 41 crystals, half of the frequencies were within 1.6% and nine in ten within 7%, soft ones worst, but no intensity was compared with a measurement."}, "notes": ["By symmetry, the optical modes are 3A1g + 8Eg, seen in Raman spectra alone; 5A2u + 9Eu, seen in infrared spectra alone; and 4A1u + 5A2g, seen in neither.", "Only a few kinds of bond are examined in naming a mode's motion, so it may also stretch others.", "The lines are at their harmonic, transverse frequencies, and a negative one is imaginary. Stability away from Γ wasn't calculated. Intensities are areas, averaged over directions and for a mole of the formula as it's written. A relative one has the largest as 100, and is null where symmetry forbids the line. Brackets give the direction of the field that is absorbed. Only the main shares of the kinetic energy are given.", "The values leave out spin–orbit coupling.", "The remaining notes are on the crystal's structure and ground state.", "In a wide-gap oxide of Ti, V, Nb, Ta, Mo or W, the gap in r²SCAN is typically 0 to 15% below the measured edge of absorption, by our tests."], "caution": "Some of these results are doubtful; see the notes after them.", "structure": {"cell": {"a": 5.276, "c": 9.912}, "sites": [["Ca", "2b", 0, 0, 0], ["Ta", "2c", "1/3", "2/3", 0.25], ["Nb", "2d", "2/3", "1/3", 0.25], ["O", "12i", 0.0004, 0.3699, 0.1415]], "relaxed_in": "r²SCAN", "starting_structure": "a calculated one from the Alexandria database"}, "values": {"infrared_active_lines": 14, "strongest_line_cm-1": null, "as_calculated_for_the_unstable_structure": {"strongest_line_cm-1": 242, "its_intensity_km_per_mol": 4891, "total_intensity_km_per_mol": 11169, "highest_polar_longitudinal_frequency_cm-1": 737, "lines": [{"frequency_cm-1": -68, "symmetry": "A2g", "relative_intensity": null, "raman_active": false, "kinetic_energy": "Ta 57%, Nb 43%"}, {"frequency_cm-1": -62, "symmetry": "A2u (∥ c)", "relative_intensity": 0, "raman_active": false, "kinetic_energy": "Nb 54%, Ta 43%"}, {"frequency_cm-1": 67, "symmetry": "Eg", "relative_intensity": null, "raman_active": true, "kinetic_energy": "Ta 52%, Nb 25%, O 24%"}, {"frequency_cm-1": 99, "symmetry": "A2g", "relative_intensity": null, "raman_active": false, "kinetic_energy": "Nb 40%, Ta 34%, O 26%"}, {"frequency_cm-1": 163, "symmetry": "Eu (⊥ c)", "relative_intensity": 0, "raman_active": false, "kinetic_energy": "Ca 84%"}, {"frequency_cm-1": 184, "symmetry": "A2u (∥ c)", "relative_intensity": 6, "raman_active": false, "kinetic_energy": "Ca 57%, O 42%"}, {"frequency_cm-1": 185, "symmetry": "Eu (⊥ c)", "relative_intensity": 3, "raman_active": false, "kinetic_energy": "O 51%, Ca 42%"}, {"frequency_cm-1": 189, "symmetry": "Eu (⊥ c)", "relative_intensity": 7, "raman_active": false, "kinetic_energy": "Ca 58%, O 38%"}, {"frequency_cm-1": 216, "symmetry": "Eg", "relative_intensity": null, "raman_active": true, "kinetic_energy": "O 93%"}, {"frequency_cm-1": 242, "symmetry": "Eu (⊥ c)", "relative_intensity": 100, "raman_active": false, "kinetic_energy": "O 72%, Ta 26%"}, {"frequency_cm-1": 249, "symmetry": "Eg", "relative_intensity": null, "raman_active": true, "kinetic_energy": "O 75%, Ta 25%"}, {"frequency_cm-1": 262, "symmetry": "A1u", "relative_intensity": null, "raman_active": false, "kinetic_energy": "Ca 95%"}, {"frequency_cm-1": 263, "symmetry": "A2u (∥ c)", "relative_intensity": 1, "raman_active": false, "kinetic_energy": "O 58%, Ca 31%"}, {"frequency_cm-1": 272, "symmetry": "A2g", "relative_intensity": null, "raman_active": false, "kinetic_energy": "O 94%"}, {"frequency_cm-1": 288, "symmetry": "A1u", "relative_intensity": null, "raman_active": false, "kinetic_energy": "O 97%"}, {"frequency_cm-1": 308, "symmetry": "Eu (⊥ c)", "relative_intensity": 12, "raman_active": false, "kinetic_energy": "Nb 65%, Ta 18%"}, {"frequency_cm-1": 309, "symmetry": "Eg", "relative_intensity": null, "raman_active": true, "kinetic_energy": "Nb 66%, Ta 17%, O 16%"}, {"frequency_cm-1": 314, "symmetry": "A1g", "relative_intensity": null, "raman_active": true, "kinetic_energy": "O 100%"}, {"frequency_cm-1": 412, "symmetry": "Eu (⊥ c)", "relative_intensity": 74, "raman_active": false, "kinetic_energy": "O 96%"}, {"frequency_cm-1": 430, "symmetry": "Eg", "relative_intensity": null, "raman_active": true, "kinetic_energy": "O 98%"}, {"frequency_cm-1": 449, "symmetry": "A2g", "relative_intensity": null, "raman_active": false, "kinetic_energy": "O 100%", "motion": "stretches Ta–O and Nb–O"}, {"frequency_cm-1": 457, "symmetry": "A2u (∥ c)", "relative_intensity": 0, "raman_active": false, "kinetic_energy": "O 100%", "motion": "stretches Nb–O and Ta–O"}, {"frequency_cm-1": 505, "symmetry": "Eu (⊥ c)", "relative_intensity": 0, "raman_active": false, "kinetic_energy": "O 99%", "motion": "stretches Nb–O"}, {"frequency_cm-1": 506, "symmetry": "Eg", "relative_intensity": null, "raman_active": true, "kinetic_energy": "O 99%", "motion": "stretches Nb–O"}, {"frequency_cm-1": 532, "symmetry": "Eu (⊥ c)", "relative_intensity": 0, "raman_active": false, "kinetic_energy": "O 99%", "motion": "stretches Ta–O"}, {"frequency_cm-1": 532, "symmetry": "Eg", "relative_intensity": null, "raman_active": true, "kinetic_energy": "O 99%", "motion": "stretches Ta–O"}, {"frequency_cm-1": 540, "symmetry": "A2u (∥ c)", "relative_intensity": 25, "raman_active": false, "kinetic_energy": "O 76%, Nb 15%"}, {"frequency_cm-1": 628, "symmetry": "Eu (⊥ c)", "relative_intensity": 0, "raman_active": false, "kinetic_energy": "O 97%"}, {"frequency_cm-1": 637, "symmetry": "Eg", "relative_intensity": null, "raman_active": true, "kinetic_energy": "O 96%"}, {"frequency_cm-1": 685, "symmetry": "A2g", "relative_intensity": null, "raman_active": false, "kinetic_energy": "O 80%", "motion": "stretches Nb–O and Ta–O"}, {"frequency_cm-1": 709, "symmetry": "A1g", "relative_intensity": null, "raman_active": true, "kinetic_energy": "O 100%", "motion": "stretches Nb–O"}, {"frequency_cm-1": 710, "symmetry": "A1u", "relative_intensity": null, "raman_active": false, "kinetic_energy": "O 98%", "motion": "stretches Nb–O"}, {"frequency_cm-1": 747, "symmetry": "A1g", "relative_intensity": null, "raman_active": true, "kinetic_energy": "O 100%", "motion": "stretches Ta–O"}, {"frequency_cm-1": 750, "symmetry": "A1u", "relative_intensity": null, "raman_active": false, "kinetic_energy": "O 100%", "motion": "stretches Ta–O"}]}}, "ground_state": {"method": "r²SCAN", "program": "dft", "energy_above_hull_meV_per_atom": 47, "magnetic_order": "none"}, "notes_on_the_results": {"notes": ["No line or strength counts as a value, since the structure is unstable.", "The Born charges, as means over directions and each element's atoms, are 2.78 for Ca, 6.09 for Ta, 6.14 for Nb and −2.50 for O. A line's dipole needn't follow from the mean Born charges, since their principal values run from 3.26 to 7.51 for Ta, from 3.55 to 7.44 for Nb and from −4.12 to −1.02 for O.", "An imaginary frequency means that in r²SCAN the crystal would distort along that vibration. Moving the atoms along the vibration at 68i cm⁻¹ would lower the space group to P-3."]}, "run_times": {"this_property": ["r²SCAN DFPT Γ-point phonons, permittivity and Born charges with their ground state (18 atoms, 48 k-points, further k-points of its own for the field's response): 19 s on 16 vCPUs (AMD EPYC)."]}}